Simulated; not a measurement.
{"formula": "K3Fe2O4", "space_group": "Fdd2", "property": "lattice thermal conductivity", "of": {"temperature_K": 600}, "method": {"name": "the phonons' Boltzmann equation with three-phonon, four-phonon and isotope scattering but none by spins, and wave-like tunnelling between branches, on forces from r²SCAN+U", "program": "The DFT code, phono3py 4.13 and FourPhonon 1.3, with our own scripts for the force constants", "known_error": "In our tests near 300 K, some in PBEsol, crystals that were too anharmonic for this method or had imaginary modes came out at 0.3 to 4 times the measured value."}, "notes": ["The forces are those of the ferrimagnetic state that was calculated, at 0 K. Heat that the spins carry is left out, and so is their scattering of phonons. That scattering would lower the lattice's part, above all where the spins are disordered. In our test at 300 K, MnF₂, MnO and MnTe, and NiO and Fe₂O₃ with a U, came out at 0.7 to 1.4 times their measured conductivities, but Cr₂O₃ at 3.4 times.", "An element's sites are numbered in the order in which the structure lists them.", "Wavevectors q are in the reciprocal axes of the conventional cell.", "The remaining notes are on the crystal's structure and ground state.", "In our tests on oxides, the gap in r²SCAN with a U missed measured ones by 0.5 eV on average, and was about as often too wide as too narrow.", "r²SCAN+U can choose the wrong magnetic order, or give one to a crystal that really has none.", "With a U, an order of the d orbitals can distort a crystal far more than it really does."], "caution": "Some of these results are doubtful; see the notes after them.", "values": {"conductivity_W_per_m_K": null}, "structure": {"cell": {"a": 5.985, "b": 11.438, "c": 16.758}, "sites": [["K", "8a", 0, 0, 0], ["K", "8a", 0, 0, 0.218], ["K", "8a", 0, 0, 0.606], ["Fe", "8a", 0, 0, 0.414], ["Fe", "8a", 0, 0, 0.8001], ["O", "16b", 0.0159, 0.1825, 0.1121], ["O", "16b", 0.1201, 0.1188, 0.7343]], "relaxed_in": "r²SCAN+U (U = 2.5 eV on Fe)", "starting_structure": "a measured one from the Crystallography Open Database"}, "ground_state": {"method": "r²SCAN+U", "program": "dft", "energy_above_hull_meV_per_atom": 36, "magnetic_order": "ferrimagnetic"}, "notes_on_the_results": {"notes": ["The conductivity isn't settled, since in displacements as large as thermal motion's at 600 K the cubic forces are 32.7% of the harmonic ones, and we trust force constants of the lattice at rest only up to 30%. The fitted force constants give no imaginary phonon.", "Its phonons' widths are on average 9.3% of their frequencies, where we trust this perturbation theory only up to 8%. The solution itself came to 1.07 W/(m K), as a mean over directions. That and the figures below may be far off, and count as no values. In our tests, crystals that were too anharmonic mostly came out at 0.4 to 0.9 times their measured conductivities, but CuI at 4 times. The force constants were fitted to the forces in 78 randomly displaced supercells, with Born charges found by perturbation theory with PBEsol+U, on the crystal as relaxed in that, with a U of 3.5 eV on Fe.", "By direction, the solution came to 1.11 W/(m K) along a, 1.19 along b and 0.91 along c.", "The heat capacity is 2.49 MJ/(m³ K). In displacements as large as classical thermal motion's, the cubic forces are 33% of the harmonic ones. The strongest bonds set that figure, which says little of a loosely held atom. Over all the modes, most of which carry little heat, the phonons' widths are on average 9.3% of their frequencies. Four-phonon collisions make 30% of the scattering of those that carry the heat.", "Half of the heat is carried by phonons below 59 cm⁻¹, and nine tenths below 171, in a spectrum that reaches 668 and whose widest gap runs from 410 to 515. Half is carried by free paths of over 2.6 nm, in modes that hold 1.2% of the heat capacity. Half is carried by phonons that are faster than 2.4 km/s, and half by those that live longer than 1.1 ps. These medians follow whichever modes still carry the heat, so more scattering can raise them.", "By frequency, in steps of 50 cm⁻¹ from zero, the shares of the heat are 39, 34, 14, 5, 2 and 1%, with 5% above 300. By branch, counted from the lowest at each wavevector, the first 6 carry 18, 22, 14, 7, 9 and 3%, and the other 48 together 27%.", "These are the 8 modes with the largest shares of the heat on this mesh of 420 wavevectors, each with its number of equivalent wavevectors, its frequency, speed and lifetime, and their joint share: branch 3 at q = (0, 0, 1/3), ×2, 36 cm⁻¹, 5.4 km/s, 4.9 ps, 3.4%; branch 3 at q = (0, 1/5, 0), ×2, 34 cm⁻¹, 5.6 km/s, 4.4 ps, 2.7%; branch 1 at q = (0, 1/5, 0), ×2, 18 cm⁻¹, 3.0 km/s, 14 ps, 2.5%; branch 2 at q = (1/7, 1/5, 1/3), ×8, 36 cm⁻¹, 2.8 km/s, 4.0 ps, 2.4%; branch 2 at q = (1/7, 0, 0), ×2, 26 cm⁻¹, 3.2 km/s, 7.4 ps, 2.3%; branch 1 at q = (0, 1/5, 1/3), ×4, 25 cm⁻¹, 2.8 km/s, 7.2 ps, 2.2%; branch 2 at q = (1/7, 1/5, 0), ×4, 32 cm⁻¹, 2.9 km/s, 5.4 ps, 2.1%; branch 2 at q = (0, 1/5, 0), ×2, 19 cm⁻¹, 3.2 km/s, 10 ps, 2.0%. The modes nearest Γ also stand for the longer waves that the mesh misses, so their shares, and those of the lowest frequencies, depend on the mesh. The four-phonon rates are sampled at random, so the lifetime and share of a mode that is scattered mostly that way can be far off.", "It would be 23% higher without four-phonon scattering, the same with one isotope of each element, and 1% higher by relaxation times. Tunnelling between modes gives 53% of it, or 0.57 W/(m K), which is left out of the shares of the heat above. Our own correction for the longest sound waves, which phono3py's mesh samples poorly, gives 6% of the conductivity. In grains of 100 nm, whose walls scatter every phonon, it is 1.03 W/(m K), or 96% as much. That includes 0.57 W/(m K) of tunnelling, which was calculated again with the walls' scattering added to the modes' widths. Of the heat in those grains, tunnelling aside, half is carried below 64 cm⁻¹ and nine tenths below 179, and the lowest three branches carry 51%. With tunnelling, the conductivity within such a grain is 1.08 W/(m K) along a, 1.13 along b and 0.87 along c. Tunnelling isn't calculated again for the mean values without four-phonon scattering and with one isotope of each element, but is held at 0.57 W/(m K).", "By the fitted force constants, the lowest optical mode at Γ is 39 cm⁻¹, with 65% of its kinetic energy on K (46% on K3 and 10% on K1) and 27% on O (17% on O2 and 10% on O1); and the lowest mode of the waves that double the cell, at the zone-boundary point q = (0, 0, 1), is 32 cm⁻¹, with 72% of its kinetic energy on K (66% on K3), 14% on O (11% on O2) and 14% on Fe. Under 40 cm⁻¹ the fit can be off by tens of cm⁻¹, and can hide a weak instability. A mode can be low because its atoms are heavy, so these shares needn't show which atom is held most loosely.", "At 600 K its phonons are strongly damped. Heat then also shifts their frequencies, which is left out, and can change the value by a third or more.", "A separate calculation of its harmonic spectrum, by frozen waves, found no imaginary mode at its own wavevectors.", "The remaining notes are on the crystal's structure and ground state.", "The crystal's relaxation began in space group Fddd with 18 atoms in the primitive cell, and didn't keep that symmetry.", "The lowest calculated mixture of competing phases rests on the fitted energy of Fe, with which that metal's compounds are usually off by 0.1 eV for each of its atoms, and seldom by over 0.3. Alloys and other metal-rich compounds of Fe are left out in r²SCAN+U, and one of them might lower the mixture."]}, "run_times": {"this_property": ["Drawing of randomly displaced supercells: 2 s on 4 vCPUs (AMD EPYC).", "r²SCAN+U single point, 82 runs (spin-polarised): from 28 s (54 atoms, 2×2×2 k-mesh) to 2.6 min (90 atoms, 12 k-points) on 16 vCPUs, summing to 96 min.", "PBEsol+U single point, 5 runs (18 atoms, spin-polarised): from 14 s (24 k-points, light settings) to 58 s (160 k-points) on 4 vCPUs (AMD EPYC), summing to 2.2 min.", "PBEsol+U search for the lowest filling of the orbitals, 2 runs (18 atoms, 12 k-points, spin-polarised, light settings): 15 to 45 s each on 4 vCPUs (AMD EPYC).", "PBEsol+U relaxation (18 atoms, 32 k-points, spin-polarised, 8 steps): 53 s on 4 vCPUs (AMD EPYC).", "PBEsol+U single point with band energies, 2 runs (18 atoms, 160 k-points, spin-polarised): 17 s (bands at 10 k-points) and 28 s (bands at 44 k-points) on 16 vCPUs (AMD EPYC).", "PBEsol+U DFPT permittivity and Born charges with their ground state (18 atoms, 75 k-points, further k-points of its own for the field's response, spin-polarised): 2.2 min on 16 vCPUs (AMD EPYC).", "phono3py and FourPhonon, phonon Boltzmann transport with three-phonon scattering and randomly sampled four-phonon processes, after a fit of force constants to given forces (18 atoms, 420 three-phonon q-points): 4.2 min on 16 vCPUs (AMD EPYC).", "Together these used 28 vCPU-hours."]}}